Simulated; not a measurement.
{"formula": "Ba2VS3F2", "space_group": "Pnma", "property": "band gap and magnetic moments under pressure", "method": {"name": "r²SCAN, from cells of slightly less and more volume with the shape and atoms relaxed, at 0 K", "program": "dft", "known_error": "In our tests of r²SCAN on nine mostly stiff crystals without moments, the gap's dE/d ln V was on average 1.0 eV from the measured one and its dE/dP 7 meV per GPa, though a soft crystal's error per GPa can be many times that, and those tests say nothing of a magnet's slopes."}, "notes": ["The remaining notes are on the crystal's structure and ground state.", "r²SCAN can choose the wrong magnetic order, or give one to a crystal that really has none."], "caution": "Some of these results are doubtful; see the notes after them.", "values": {"gap_slope_with_pressure_meV_per_GPa": -14.2, "gap_slope_with_log_volume_eV": 0.62, "least_direct_gap_slope_with_log_volume_eV": 0.67, "log_moment_slope_with_log_volume": 0.35, "hydrostatic_bulk_modulus_GPa": 43.3}, "structure": {"cell": {"a": 6.168, "b": 18.707, "c": 6.394}, "sites": [["Ba", "8d", 0.2489, 0.0784, 0.0027], ["V", "4c", 0.3369, 0.25, 0.4053], ["S", "4c", 0.2089, 0.25, 0.0739], ["S", "8d", 0.2494, 0.1446, 0.5198], ["F", "8d", -0.0002, 0.4999, 0.749]], "relaxed_in": "r²SCAN", "starting_structure": "a guess, made by putting other elements into another crystal's structure, and relaxing or resizing it with learned potentials"}, "ground_state": {"method": "r²SCAN", "program": "dft", "energy_above_hull_meV_per_atom": 0, "band_gap_eV": 0.76, "magnetic_order": "ferromagnetic", "kind_of_order_is_decided_in_this_method": false}, "notes_on_the_results": {"notes": ["With 2% less and more volume (steps of 0.02 in ln V), and the shape and atoms relaxed, in the same magnetic order, the pressure changes by +0.90 and −0.83 GPa, which is a bulk modulus of 43.3 GPa. Each 1% of volume changes a by 0.37%, b by 0.09% and c by 0.54%.", "The r²SCAN gap changes by −15 meV when squeezed and by +10 meV when stretched, so dE/d ln V is 0.62 eV and dE/dP is −14.2 meV per GPa.", "The least direct gap changes by −14 meV when squeezed and by +13 meV when stretched, so its dE/d ln V is 0.67 eV and its dE/dP is −15.4 meV per GPa.", "The integral of the spin density's size, which is 0.18 μB per atom, changes by −0.71% when squeezed and by +0.68% when stretched, so d ln m/d ln V is 0.35. The net moment doesn't change.", "A slope of under 1 eV in the volume is within the method's error, so even its sign is unsure.", "The remaining notes are on the crystal's structure and ground state.", "The magnetic order is undecided, since the lowest states are too close to rank with confidence.", "Without a U, the gap in r²SCAN of a compound with moments on an open d shell can be several times too narrow."]}, "run_times": {"this_property": ["r²SCAN relaxation in a fixed cell, 6 runs (32 atoms, 50 k-points, spin-polarised): from 60 s (4 steps) to 1.9 min (5 steps) on 16 vCPUs, summing to 7.8 min.", "r²SCAN single point with band energies, 3 runs (32 atoms, 50 k-points, spin-polarised): from 46 s (bands at 30 k-points) to 53 s (bands at 31 k-points) on 16 vCPUs (AMD EPYC), summing to 2.5 min.", "Together these used 2.7 vCPU-hours."]}}